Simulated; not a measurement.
{"formula": "Fe6O7F5", "space_group": "Pm", "property": "refractive index and optical absorption", "method": {"name": "r²SCAN+U by independent particles, moved to HSE06's gap, without excitons, local fields, phonons or spin–orbit coupling", "program": "dft", "known_error": "We have no test on magnets, and in our tests on 54 other crystals with direct gaps over 1.2 eV, it missed the refractive index measured below the gap by 3% on average."}, "notes": ["In a magnet one shift for all transitions is crude, and those within an ion's own shell, which colour many such crystals, are missing.", "The onsets share the error of HSE06's gap. In our tests on 44 magnetic insulators of 3d metals, HSE06 missed the measured gap, mostly an edge of absorption, by 0.7 eV on average, and was usually too wide.", "Coordinates of k are in the reciprocal axes of the conventional cell.", "The remaining notes are on the crystal's structure and ground state.", "In our tests on oxides, the gap in r²SCAN with a U missed measured ones by 0.5 eV on average, and was about as often too wide as too narrow.", "r²SCAN+U can choose the wrong magnetic order, or give one to a crystal that really has none."], "caution": "The crystal's structure or ground state is in some doubt; see the notes after the results.", "values": {"refractive_index_at_long_wavelengths": 2.26, "electronic_permittivity": 5.15, "refractive_index_at_589_nm": 3.27, "refractive_index_at_589_nm_by_polarisation": {"at 42° from a": 2.04, "at 46° from c": 3.55, "along b": 4.23}, "birefringence_at_long_wavelengths": 0.501, "birefringence_at_589_nm": 2.192, "abbe_number": null, "onset_of_direct_absorption_at_1_per_μm_eV": 2.09, "onset_above_band_gap_eV": 0.3, "onset_of_direct_absorption_at_10_per_μm_eV": 2.13, "direct_absorption_at_589_nm_per_μm": 6.2, "efficiency_of_an_ideal_solar_cell_0.5_μm_thick_by_direct_absorption_percent": 17.2}, "structure": {"cell": {"a": 4.672, "b": 8.958, "c": 4.697, "beta": 93.95}, "sites": [["Fe", "1a", 0, 0, 0], ["Fe", "1b", 0.4524, 0.5, 0.4863], ["Fe", "2c", 0.4066, 0.1756, 0.5153], ["Fe", "2c", 0.9506, 0.3274, 0.9815], ["O", "1a", 0.264, 0, 0.3142], ["O", "2c", 0.1433, 0.1693, 0.8032], ["O", "2c", 0.2484, 0.3457, 0.2975], ["O", "2c", 0.6404, 0.344, 0.6819], ["F", "1a", 0.6493, 0, 0.711], ["F", "1b", 0.1421, 0.5, 0.7965], ["F", "1b", 0.7514, 0.5, 0.1777], ["F", "2c", 0.7545, 0.1663, 0.1916]], "relaxed_in": "r²SCAN+U (U = 2.5 eV on Fe)", "starting_structure": "a calculated one from the Materials Project"}, "ground_state": {"method": "r²SCAN+U", "program": "dft", "energy_above_hull_meV_per_atom": 47, "magnetic_order": "ferrimagnetic", "kind_of_order_is_decided_in_this_method": false}, "notes_on_the_results": {"notes": ["Every transition is moved up by 1.02 eV, which makes the least direct gap 2.09 eV, as in HSE06. The band gap in HSE06 is 1.78 eV, and without a phonon or the flip of a spin nothing is absorbed between the two.", "The transition across r²SCAN+U's least direct gap, at the zone-boundary point k = (0.5, 0.5, 0), is weak: its Kane energy 2|p|²/m is 0.65 eV, as a mean over polarisations. The first transition at that point whose mean Kane energy is 1 eV or more lies 2.85 eV higher. But absorption is strong just above that gap, so the transition across the least direct gap doesn't describe the edge.", "Some polarisation reaches 1 per μm at 2.09 eV, and at 2.34 eV all of them do, a spread of 0.26 eV. The first polarisation lies along b and the last at 41° from a, 90° apart.", "Up to 9 eV, the mean ε₂, smoothed by 0.1 eV, has peaks of 5.3 at 2.2 eV and 5.8 at 4.7 eV.", "Light of 589 nm lies above the direct gap, so the index there is the real part of a complex one, which we haven't tested and which can change fast with the wavelength. The mean index doesn't rise from 656 nm to 486, where it is 2.62 and 2.23, so it has no Abbe number.", "The mean indices, the absorption, its onsets and the efficiency are from n and k averaged over the three principal polarisations, whose permittivities are the eigenvalues of the complex tensor. The electronic permittivity is the mean of those eigenvalues in the static limit, and so needn't be the mean index squared. At 589 nm the three polarisations have indices of 2.04, 3.55 and 4.23, and coefficients 4πk/λ of 0.01, 0.21 and 18 per μm. The onsets that are given for single polarisations are for linear ones, which needn't be these. Where the polarisations differ much, a real film or powder can be far from their mean, depending on its grains' size and orientation.", "Sunlight (AM1.5G) offers 20.1 mA/cm² above the band gap of 1.78 eV, of which a film 500 nm thick on a mirror, with no reflection at its front, absorbs 12.7 by direct transitions. With only the radiative loss of a perfect absorber with that gap, a film's efficiency would be 17.2%.", "The remaining notes are on the crystal's structure and ground state.", "The magnetic order is undecided, since the lowest states are too close to rank with confidence.", "The gap depends on the order: in r²SCAN+U and on the same k-points, another state, with opposed spins and no net moment, has a gap that is 0.31 eV wider."]}, "run_times": {"this_property": ["HSE06 single point with band energies (18 atoms, 48 k-points, bands at 8 k-points, spin-polarised): 65 s on 16 vCPUs (AMD EPYC).", "r²SCAN+U single point with independent-particle optics (18 atoms, 224 k-points, 112-point k-mesh for the optics, 164 bands, k·p interpolation between the k-points, spin-polarised): 91 s on 16 vCPUs (AMD EPYC).", "r²SCAN+U single point with independent-particle optics (18 atoms, 224 k-points, 1 k-point for the optics, 53 empty bands, spin-polarised): 78 s on 16 vCPUs (AMD EPYC).", "Together these used 62 vCPU-minutes."]}}